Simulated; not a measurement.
{"formula": "LaFeGeSi", "space_group": "P2_1/m", "property": "Bader charges", "method": {"name": "r²SCAN, with Bader's analysis of the density", "program": "our DFT code", "known_error": "In our tests on over 100 crystals, our DFT code's and VASP's mean charges of an element differed by 0.01 e in the median, and by about 0.3 e at most, in perchlorates, where our DFT code's match a calculation with all the electrons."}, "notes": ["A Bader charge is not an oxidation state: in a salt it's usually smaller, and in an alloy it also counts how the atoms share the space.", "Our own script averages the atoms' charges, and gives any maximum of the density on a bond between two like atoms of a non-metal or metalloid to those atoms.", "Electrons between the atoms, as in an electride, count as an atom's unless the density has a maximum there.", "The remaining notes are on the crystal's structure and ground state.", "r²SCAN puts the magnetic metals Cr, Fe and Co too low in energy beside many of their compounds, so one that has been made can seem unstable, most of all where that element is among its competing phases.", "A non-collinear magnetic order, of which none was calculated, may be lower.", "r²SCAN can give a metal moments that are too large, or that the real one lacks, and can choose the wrong order."], "caution": "The crystal's structure or ground state is in some doubt; see the notes after the results.", "structure": {"cell": {"a": 4.454, "b": 4.151, "c": 8.487, "beta": 103.52}, "sites": [["La", "2e", 0.1091, 0.25, 0.2083], ["Fe", "2e", 0.3813, 0.25, 0.6052], ["Ge", "2e", 0.446, 0.25, 0.902], ["Si", "2e", 0.8263, 0.25, 0.5044]], "relaxed_in": "r²SCAN", "starting_structure": "a calculated one from the Open Quantum Materials Database"}, "values": {"mean_charges_e": {"La": 1.46, "Fe": -0.18, "Ge": -0.88, "Si": -0.4}, "mean_basin_volumes_Å3": {"La": 21.6, "Fe": 14.1, "Ge": 23.8, "Si": 16.8}}, "ground_state": {"method": "r²SCAN", "program": "our DFT code", "energy_above_hull_meV_per_atom": 15, "magnetic_order": "antiferromagnetic"}, "notes_on_the_results": {"notes": ["The remaining notes are on the crystal's structure and ground state.", "In its magnetic order, a distortion strains the crystal by up to 0.2% and shifts atoms by up to 0.03 Å, which is averaged out in the structure that is given."]}, "run_times": {"this_property": ["Our DFT code, r²SCAN single point with Bader charges (16 atoms, 288 k-points, spin-polarised): 2.2 min on 16 vCPUs (AMD EPYC)."]}}